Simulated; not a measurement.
{"fragment": "SiFN(CH3)2", "formula": "SiC2H6NF", "face": "NiSi₂(111)", "about": "Part of a network of reactions for the thermal atomic layer deposition of NiSi2 on itself. The slab was cut from the crystal at rev-vdW-DF2's lattice (a = 5.437 Å), and is 10.9 Å thick, with its lowest 50% of atoms held and Si outermost. In rev-vdW-DF2 it had the lowest surface energy of 18 endings of 9 low-index faces that aren't polar, each in its smallest cell, at chemical potentials midway between those of the film's equilibria with its two neighbouring solids. In rev-vdW-DF2's tests of this slab with Cl, CO and an adatom, a finer k-mesh than the energies' moved an energy of adsorption by up to 0.02 eV (2.5%), a wider cell (where the site was the same) by 0.009 eV (1.1%), and more held layers by 0.01 eV (1.2%), where the percentages are of those energies' mean size.", "method": "Plane-wave PAW DFT. rev-vdW-DF2 made the structures and vibrations, from starts that learned potentials proposed, and r²SCAN+rVV10, optB88-vdW and RPBE are single points on those structures. optB88-vdW is close kin to rev-vdW-DF2, so their agreement shows little, and RPBE has no dispersion, so it binds large fragments too weakly. A star marks what is adsorbed. Each fragment is alone in its cell on a clean face, where a film that grows is crowded and rough. Energies are electronic, with no zero-point energy unless they say so. The slab is Ni36Si72, with its lowest 54 atoms held, in a cell of 1.15 nm² by 27.5 Å, with a dipole correction. Its k-mesh is 2×2 shifted for structures and 3×3 shifted for energies, which are extrapolated from a Gaussian smearing of 0.2 eV. Each energy had a search for lower electronic states. rev-vdW-DF2's also tested for a magnet, and the other methods have spin only where it found one. Free molecules and solids were relaxed in rev-vdW-DF2 too, in cells and meshes of their own, and each method has one cutoff for them and the slab. Atoms count as bonded within 1.22 times the sum of their covalent radii plus 0.1 Å, and hollows of different stacking aren't told apart. Wavenumbers are with the slab held still, so by the reduced mass the stretch of a bond to one of its atoms is too low, by up to about half where that atom is much the lighter.", "search": "The learned potential PET-MAD relaxed 112 starts, which were made by docking it at random sites. It then tried 96 changes to the lowest. Another learned potential relaxed 144 more starts. DFT relaxed 2 of the proposed structures.", "known_errors": ["Against 9 binding energies of H, O and small molecules on Ru, Rh and Ir, derived from measurements, the mean absolute error was 0.33 eV (29% of the mean size) in rev-vdW-DF2, 0.49 (43%) in r²SCAN+rVV10, 0.33 (29%) in optB88-vdW and 0.29 (25%) in RPBE. In rev-vdW-DF2, all of them were too strong. RPBE's error is mostly that of NH₃ and two alkanes, which it binds too weakly or not at all. In rev-vdW-DF2, 7 differences between them of over 0.2 eV (0.61 on average) were 25% off, and 100% had the right sign. So rev-vdW-DF2 missed our pass mark (0.2 eV and 25%, with differences under 50% off and 85% right in sign). Trends between faces are barely tested. No measured case had a halogen, a precursor or a large ligand, or was on Mo or a compound.", "A random 75 early fragments were searched again, about three times as hard and from another seed. In rev-vdW-DF2 that found a state over 0.1 eV lower (3% of a mean formation energy) in 6 of them, by at most 0.8 eV. The larger ones among them had had about 50 to 65 starts on PET-MAD, where later ones have 112."], "first_starts_that_became_something_else_on_PET-MAD": {"SiN(CH3)2* + F*": 6}, "formation_energy_eV": {"reaction": "2 CH4(g) + NH3(g) + SiH4(g) + HF(g) → SiFN(CH3)2* + 5 H2(g)", "rev-vdW-DF2": -0.53, "r²SCAN+rVV10": -0.47, "optB88-vdW": -0.59, "RPBE": 1.05, "range": "1.64 eV, 248% of their mean size (0.12 eV without RPBE)", "signs": "differ, but only by RPBE's"}, "in_rev-vdW-DF2": {"bonded": "N to 1 Si; Si to 1 Ni and 2 Si", "bonds_to_the_slab_Å": {"N5–Si(s)": [1.99], "Si10–Si(s)": [2.39, 2.39], "Si10–Ni(s)": [2.48]}, "own_bonds_Å": {"C1–N5": 1.49, "N5–C6": 1.49, "N5–Si10": 1.9, "Si10–F11": 1.64}, "bader_charge_e": -0.24, "bader_charges_e": {"C1": 0.27, "N5": -1.48, "C6": 0.27, "Si10": 1.36, "F11": -0.87}, "work_function_eV": {"clean": 4.74, "with_it": 4.23}, "d_band_centre_of_the_bonded_atoms_when_clean_eV": -2.67, "largest_move_of_a_slab_atom_Å": 0.27, "wavenumbers_cm-1": "96 103 119 156 191 209 211 230 236 272 359 371 501 524 770 862 988 1075 1090 1150 1198 1385 1413 1414 1428 1436 1446 2934 2936 3014 3015 3022 3023", "poses_and_their_eV_above_it_on_the_structures_mesh": [["N to 1 Si; Si to 1 Ni and 2 Si", 0.0], ["N to 1 Si; Si to 2 Si", 0.18]], "structure_Å": "C1 0.00 0.00 2.60; H2 -0.39 0.27 3.59; H3 -0.74 -0.62 2.08; H4 0.93 -0.57 2.71; N5 0.27 1.24 1.82; C6 1.21 2.10 2.60; H7 0.78 2.30 3.59; H8 1.38 3.05 2.07; H9 2.18 1.58 2.71; Si10 -1.35 2.18 1.45; F11 -1.81 2.44 2.99; Si(s) 0.93 0.86 -0.01; Ni(s) -0.92 1.92 -0.99; Si(s) -2.84 0.88 0.10; Si(s) -0.97 4.11 0.09"}, "run_times": ["a search for a fragment's poses with the learned potential PET-MAD (119 atoms): 1,028 s on 16 vCPUs (AMD EPYC).", "relaxations with a learned potential, and not DFT (119 atoms): 42 s on one shared H100.", "rev-vdW-DF2 relaxation of a slab, 3 runs (108 to 119 atoms): 33 to 190 s each on 16 vCPUs (AMD EPYC, Intel Xeon).", "rev-vdW-DF2 single point on a slab, with a search for lower electronic states, 3 runs (108 to 119 atoms): 26 to 316 s each on 16 vCPUs (AMD EPYC).", "r²SCAN+rVV10 single point on a slab, with a search for lower electronic states, 2 runs (108 to 119 atoms): 128 to 217 s each on 16 vCPUs (AMD EPYC).", "optB88-vdW single point on a slab, with a search for lower electronic states, 2 runs (108 to 119 atoms): 47 to 136 s each on 16 vCPUs (AMD EPYC, Intel Xeon).", "RPBE single point on a slab, with a search for lower electronic states, 2 runs (108 to 119 atoms): 45 to 50 s each on 16 vCPUs (AMD EPYC).", "rev-vdW-DF2 force constants of an adsorbate by finite differences in the DFT code, 2 runs (119 atoms): 823 to 3,216 s each on 16 vCPUs (Intel Xeon)."]}